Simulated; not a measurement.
{"formula": "Pm2O3", "space_group": "P-3m1", "property": "electronic permittivity and Born charges", "method": {"name": "HSE06 perturbation theory, with the ions held, on the structure from r²SCAN", "program": "our DFT code", "known_error": "In our tests of HSE06 on 19 crystals without moments, the electronic permittivity was typically 2% from the measured one, and at worst 35% too low, but no tested crystal had 4f in the core."}, "notes": ["The indices and the reflectance, at normal incidence, hold well below the gap and above the vibrations, and the polarisability is by Clausius and Mossotti's relation. A single permittivity is a mean over directions, and the single index and the reflectance follow from the mean electronic permittivity. The principal indices are listed lowest first, and the birefringence is their spread.", "Tensors have x along a and y in the plane of a and b, and a Born tensor is that of the atom at its site's listed position, with a row for each direction of the field. An element's sites are numbered in the structure's order.", "The structure's stability wasn't tested in HSE06.", "The remaining notes are on the crystal's structure and ground state.", "A real form can lie above another if it is made at high pressure or temperature. DFT can also misrank two forms, as r²SCAN puts rutile above anatase, and hcp Co above bcc.", "Pm is calculated as trivalent, with its 4f electrons held in the core, so their moment and levels are left out. Its PAW file is pslibrary's, regenerated with an added f projector that was set by agreement with VASP.", "The gap in r²SCAN is usually too narrow, but the 4f levels that are left out, above all Pr's and Tb's, can really lie inside a wide gap, and make the real one narrower still."], "caution": "The crystal's structure or ground state is in some doubt; see the notes after the results.", "values": {"electronic_permittivity": 4.11, "refractive_index": 2.03, "principal_refractive_indices": [2.003, 2.041, 2.041], "birefringence": 0.038, "reflectance_below_the_gap": 0.115, "electronic_polarisability_Å3_per_formula_unit": 9.15, "electronic_permittivity_tensor": [[4.16, 0, 0], [0, 4.16, 0], [0, 0, 4.01]], "born_charges_e": [{"site": "Pm", "mean": 3.86, "tensor": [[3.98, 0, 0], [0, 3.98, 0], [0, 0, 3.63]]}, {"site": "O1", "mean": -2.56, "tensor": [[-2.62, 0, 0], [0, -2.62, 0], [0, 0, -2.44]]}, {"site": "O2", "mean": -2.58, "tensor": [[-2.67, 0, 0], [0, -2.67, 0], [0, 0, -2.41]]}]}, "structure": {"cell": {"a": 3.812, "c": 5.983}, "sites": [["Pm", "2d", "1/3", "2/3", 0.2481], ["O", "1a", 0, 0, 0], ["O", "2d", "1/3", "2/3", 0.6455]], "relaxed_in": "r²SCAN", "starting_structure": "a calculated one from the Materials Project"}, "ground_state": {"method": "r²SCAN", "program": "our DFT code", "energy_above_hull_meV_per_atom": 11, "magnetic_order_without_4f_moments": "none"}, "repeats": [{"of": "the electrons' response", "report": ["VASP calculated the response to a field from finite fields in HSE06, on the structure from r²SCAN.", "Electronic permittivity ε∞, with the ions held: 4.19 in the plane of a and b and 4.05 along c, with a mean of 4.14. Well below the gap and above the vibrations, the mean gives a refractive index of 2.035, and the birefringence is 0.034, with the lower index for a field along c.", "Born charges in e, as means over directions: Pm +3.89, O1 −2.57, O2 −2.61.", "VASP's response to a field is on a fixed k-mesh, and unlike our DFT code's has no test of its own error. We set its finite fields up to 2.5 times as strong as those from which VASP warns of tunnelling.", "The f projector that our DFT code uses for Pm was set by agreement with VASP, so the two codes aren't wholly independent here."]}], "notes_on_the_results": {"notes": ["The field's first k-mesh was too coarse, so HSE06's response is from a finer one.", "The remaining notes are on the crystal's structure and ground state.", "The crystal lies 11 meV per atom above another structure of this formula, one from the Materials Project in space group Ia-3."]}, "run_times": {"this_property": ["Our DFT code, HSE06 single point (5 atoms, 36 k-points): 6 s on 16 vCPUs (AMD EPYC).", "Our DFT code, HSE06 DFPT permittivity and Born charges with their ground state, 2 runs (5 atoms): 42 s (36 k-points) and 3.4 min (144 k-points, 144-point k-mesh for the field's response in a reduced basis, 864-point k-mesh for the sum of the electric susceptibility, 32-point k-mesh for the exact exchange in that response) on 16 vCPUs (Intel Xeon).", "Together these used 67 vCPU-minutes."]}}